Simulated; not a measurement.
{"formula": "La4N2SeS2", "space_group": "C2/m", "property": "band gap under pressure", "method": {"name": "r²SCAN+rVV10, from cells of slightly less and more volume with the shape and atoms relaxed, at 0 K", "program": "dft", "known_error": "In our tests of r²SCAN on nine mostly stiff crystals without moments, the gap's dE/d ln V was on average 1.0 eV from the measured one and its dE/dP 7 meV per GPa, though a soft crystal's error per GPa can be many times that."}, "notes": ["The remaining notes are on the crystal's structure and ground state.", "The gap in r²SCAN+rVV10 is typically 20 to 30% too narrow, by our tests."], "caution": "Some of these results are doubtful; see the notes after them.", "structure": {"cell": {"a": 16.32, "b": 3.981, "c": 7.973, "beta": 120.31}, "sites": [["La", "4i", 0.2273, 0, 0.2868], ["La", "4i", 0.4779, 0, 0.6978], ["N", "4i", 0.3281, 0, 0.6271], ["Se", "2a", 0, 0, 0], ["S", "4i", 0.1182, 0, 0.6852]], "relaxed_in": "r²SCAN+rVV10", "starting_structure": "a calculated one from the Alexandria database"}, "values": {"gap_slope_with_pressure_meV_per_GPa": -137, "gap_slope_with_log_volume_eV": 4.05, "least_direct_gap_slope_with_log_volume_eV": null, "hydrostatic_bulk_modulus_GPa": 29.6}, "ground_state": {"method": "r²SCAN+rVV10", "program": "dft", "energy_above_hull_meV_per_atom": 95, "band_gap_eV": 1.2, "magnetic_order": "none"}, "notes_on_the_results": {"notes": ["With 2% less and more volume (steps of 0.02 in ln V), and the shape and atoms relaxed, the pressure changes by +0.55 and −0.63 GPa, which is a bulk modulus of 29.6 GPa. Each 1% of volume changes a by −0.25%, b by 0.12% and c by 0.95%, and the angles too.", "The r²SCAN+rVV10 gap changes by −78 meV when squeezed and by +84 meV when stretched, so dE/d ln V is 4.05 eV and dE/dP is −137.0 meV per GPa.", "The least direct gap changes by −79 meV when squeezed and by +94 meV when stretched. Those make no single slope. The squeezed side alone gives a dE/d ln V of 3.95 eV and the stretched side 4.70, and neither counts as a result."]}, "run_times": {"this_property": ["r²SCAN+rVV10 relaxation in a fixed cell, 9 runs (9 atoms, 200 k-points): from 12 s (3 steps) to 23 s (6 steps) on 16 vCPUs, summing to 2.8 min.", "r²SCAN+rVV10 single point with band energies, 3 runs (9 atoms, 48 k-points, bands at 44 k-points): 12 to 15 s each on 4 vCPUs, summing to 42 s.", "Together these used 47 vCPU-minutes."]}}